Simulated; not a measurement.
{"formula": "Ho(OH)3", "space_group": "P6_3/m", "property": "elastic stiffness", "method": {"name": "r²SCAN, from the stresses under strains of about 1% with the atoms relaxed, at 0 K", "program": "our DFT code", "known_error": "In our tests of r²SCAN on semiconductors and insulators without moments, the bulk modulus was typically 6% from the measured one (167 crystals), and the shear modulus 4%, mostly too high (57)."}, "notes": ["The constants are the independent ones, in Voigt's notation, with x along a and y in the plane of a and b.", "The first three moduli are a polycrystal's, as Hill's means of Reuss's and Voigt's bounds, and they give the sound speeds and the Debye temperature. The hydrostatic bulk modulus is a single crystal's, in the limit of zero pressure. The minimum conductivity is Cahill's estimate of what vibrations alone would carry in the same solid fully disordered, at high temperature, and isn't the crystal's.", "An elastically stable crystal can still have unstable vibrations.", "With 4f held in the core, any softening from those electrons' order or their response to a strain is left out. In our tests on 19 such crystals of trivalent lanthanides, eight of them elements, the bulk modulus was typically 4% from the measured one.", "The remaining notes are on the crystal's structure and ground state.", "Ho is calculated as trivalent, with its 4f electrons held in the core, so their moment and levels are left out. Its PAW file is pslibrary's, regenerated with an added f projector that was set by agreement with VASP.", "The gap in r²SCAN is usually too narrow, but the 4f levels that are left out, above all Pr's and Tb's, can really lie inside a wide gap, and make the real one narrower still."], "caution": "The crystal's structure or ground state is in some doubt; see the notes after the results.", "structure": {"cell": {"a": 6.231, "c": 3.501}, "sites": [["Ho", "2c", "1/3", "2/3", 0.25], ["O", "6h", 0.396, 0.0842, 0.25], ["H", "6h", 0.2764, 0.1389, 0.25]], "relaxed_in": "r²SCAN", "starting_structure": "a measured one from the Crystallography Open Database"}, "values": {"bulk_modulus_GPa": 87.8, "shear_modulus_GPa": 37.6, "young_modulus_GPa": 98.6, "poisson_ratio": 0.31, "elastically_stable": true, "elastic_constants_GPa": {"C11": 124, "C12": 50.9, "C13": 68.2, "C33": 194, "C44": 34.4}, "density_g_per_cm3": 6.09, "hydrostatic_bulk_modulus_GPa": 84.9, "bulk_modulus_bounds_GPa": [84.9, 90.7], "shear_modulus_bounds_GPa": [37.1, 38.0], "universal_anisotropy_index": 0.2, "bulk_over_shear_modulus": 2.34, "young_moduli_along_x_y_z_GPa": [92.9, 92.9, 140], "linear_compressibilities_along_x_y_z_per_TPa": [5.1, 5.1, 1.57], "longitudinal_sound_speed_km_per_s": 4.76, "transverse_sound_speed_km_per_s": 2.48, "mean_sound_speed_km_per_s": 2.78, "debye_temperature_K": 407, "minimum_lattice_thermal_conductivity_W_per_m_K": 1.3}, "measured": ["Measured: density 6.02 g/cm³."], "ground_state": {"method": "r²SCAN", "program": "our DFT code", "energy_above_hull_meV_per_atom": 0, "magnetic_order_without_4f_moments": "none"}, "notes_on_the_results": {"notes": ["The remaining notes are on the crystal's structure and ground state.", "Learned potentials relaxed some other structures of this formula and put them higher, and DFT didn't calculate them, so one may still be lower."]}, "run_times": {"this_property": ["Our DFT code, r²SCAN relaxation in a fixed cell for the elastic constants, 4 runs (14 atoms, 200 k-points): from 8 s (4 steps) to 19 s (5 steps) on 16 vCPUs (AMD EPYC), summing to 50 s.", "Our DFT code, r²SCAN relaxation in a fixed cell for the elastic constants (14 atoms, 200 k-points, 4 steps): 23 s on 4 vCPUs (AMD EPYC).", "Together these used 15 vCPU-minutes."]}}